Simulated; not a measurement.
{"material": "amorphous As₂Te₃", "nominal_atomic_percent": {"As": 40.0, "Te": 60.0}, "how_its_cells_were_made": "A learned potential (a NEP) cooled 6 melts of about 100 atoms (starting temperature 1200 K) at 0.7 K/ps, under 0.3 GPa, and another, PET-MAD, annealed them. VASP, in r²SCAN+rVV10 without spin, then relaxed each glass's atoms and volume at 0 K. The melts were cooled under a load, which was chosen to bring six trial glasses near their measured densities. So fast a quench leaves more disorder than a real glass has, and the composition may really crystallise or unmix.", "cell": "Number 5 of 6. One cell's values scatter about the glass's.", "atoms_in_the_cell": {"As": 40, "Te": 60}, "structure": {"method": "A learned potential's quench, last relaxed in r²SCAN+rVV10 by our DFT code.", "cubic_cell_side_angstrom": 14.908, "positions_angstrom": {"As": [[2.17, 7.87, 0.13], [5.55, 4.17, 14.01], [7.04, 5.67, 12.72], [7.35, 6.14, 1.47], [6.75, 12.3, 5.43], [3.85, 6.9, 11.66], [4.96, 2.38, 12.37], [7.66, 8.62, 1.44], [10.55, 0.35, 5.02], [11.66, 8.44, 12.16], [1.25, 9.4, 3.41], [3.11, 8.78, 6.21], [12.33, 0.09, 14.0], [5.95, 8.82, 3.24], [7.98, 4.47, 7.09], [5.73, 3.59, 10.36], [5.26, 2.82, 4.21], [2.59, 3.31, 12.48], [1.86, 9.86, 9.71], [11.96, 1.42, 6.73], [14.81, 13.35, 10.71], [9.09, 3.68, 3.8], [3.22, 10.53, 4.42], [0.08, 3.25, 7.1], [13.44, 0.98, 1.8], [2.13, 2.22, 6.07], [8.72, 2.43, 8.32], [8.98, 6.11, 3.34], [7.33, 9.55, 5.17], [9.46, 9.57, 3.88], [8.17, 10.9, 12.73], [12.58, 2.56, 13.74], [14.72, 1.16, 8.49], [3.4, 5.38, 13.58], [10.68, 12.85, 5.89], [14.56, 9.46, 10.91], [4.6, 0.44, 4.66], [8.04, 4.0, 11.18], [13.24, 3.01, 5.28], [13.69, 14.57, 6.79]], "Te": [[13.38, 2.32, 11.23], [2.4, 0.7, 8.2], [14.91, 1.52, 3.91], [10.69, 11.3, 14.84], [12.75, 9.8, 8.95], [8.23, 1.68, 12.54], [6.82, 6.86, 4.84], [9.08, 5.72, 14.43], [14.43, 12.33, 3.87], [13.1, 9.26, 4.58], [9.61, 12.14, 3.38], [5.33, 11.62, 0.84], [10.57, 11.94, 12.13], [10.14, 14.7, 0.49], [2.14, 3.88, 9.93], [10.79, 9.24, 6.11], [2.31, 12.44, 9.87], [11.23, 4.02, 2.34], [8.49, 12.99, 7.41], [7.37, 2.63, 1.95], [14.39, 13.44, 1.35], [6.42, 1.38, 9.08], [0.05, 2.4, 0.01], [6.78, 14.26, 3.6], [12.25, 8.95, 14.71], [6.68, 11.19, 10.53], [8.92, 10.55, 8.9], [6.7, 13.45, 14.15], [13.38, 7.12, 8.36], [4.05, 4.02, 6.29], [5.76, 9.16, 14.56], [11.88, 5.82, 12.13], [1.37, 10.25, 0.95], [2.63, 13.42, 13.9], [4.74, 12.66, 7.08], [11.84, 14.77, 11.34], [4.97, 9.58, 7.83], [0.91, 6.02, 5.19], [2.46, 7.05, 3.09], [2.74, 9.09, 12.76], [14.57, 4.8, 1.49], [4.75, 13.2, 12.09], [1.98, 12.65, 5.35], [0.8, 9.52, 7.34], [10.42, 4.9, 6.32], [14.82, 6.56, 14.3], [7.8, 6.38, 8.9], [8.21, 1.14, 6.04], [3.59, 1.47, 0.77], [14.32, 11.49, 12.48], [13.33, 6.5, 4.14], [12.09, 13.3, 8.43], [3.45, 3.62, 2.51], [1.02, 0.22, 12.37], [5.09, 6.73, 8.44], [2.87, 14.58, 2.84], [1.53, 6.47, 10.54], [9.45, 2.56, 0.05], [11.29, 5.57, 9.29], [9.04, 8.5, 11.76]]}}, "density": {"method": "The volume that VASP's r²SCAN+rVV10 gave after the learned potential's quench.", "known_error": "It was about 4% under the measured density in 32 chalcogenide glasses and films.", "g_per_cm3": 5.34}, "thermal_conductivity": {"method": "Calculated by the harmonic theory of Allen and Feldman, in r²SCAN+rVV10 without spin, by our plane-wave PAW DFT code. That relaxed the cell's atoms again at its volume, to 0.003 eV/Å, and found its force constants by perturbation theory, at 300 eV and Γ. They were interpolated to 4×4×4 wavevectors, with the long-ranged forces of the Born charges. A mode's diffusivity sums its couplings to the others by the heat flux, and we gave that sum's delta function a Gaussian's standard deviation of 0.29 meV, which is four spacings of the lower half of the modes. The modes have Bose–Einstein statistics, and the structure is frozen at every temperature. Anharmonicity, the long free paths of sound waves, any electrons' heat and a film's interfaces are left out.", "known_error": "It usually reads low, and it failed its check on changes. For about 35 chalcogenide glasses and films at room temperature, it gave a median of about 0.75 of the measured value, and 0.6 to 1.15 for eight in ten. Most bulk selenides read about 0.7, as did Ge₂Sb₂Te₅, the best-measured film, while one laboratory's films and two Te-rich glasses mostly read high. It followed the changes among bulk Ge–Ga–Se glasses, but among like tellurides it did worse than assuming none. Other temperatures are unchecked, and many such glasses soften or crystallise below 600 K.", "cautions": ["Some of these results are doubtful; see the notes after them."], "at_300_k_w_per_m_k": 0.136, "along_x_y_and_z_at_300_k_w_per_m_k": [0.131, 0.132, 0.144], "by_temperature_w_per_m_k": {"100 K": 0.128, "150 K": 0.133, "200 K": 0.134, "250 K": 0.135, "300 K": 0.136, "400 K": 0.136, "500 K": 0.136, "600 K": 0.137}, "notes_on_the_results": {"cautions": ["In this cell, some interpolated modes away from Γ are imaginary, and are left out."]}}, "dielectric_response": {"method": "Perturbation theory in r²SCAN+rVV10 by our DFT code, on one shifted k-point, with the ions' part from the harmonic modes at Γ. One soft mode can dominate that part in a cell.", "known_error": "These weren't checked against measurements, and defect levels in a quenched cell's gap can inflate them. In 99 chalcogenide cells the electronic constant was a median 6% above that of a method in VASP, and the static one 9%. In this cell, the program warned that the k-points may be too few for this response.", "electronic_dielectric_constant": 16.9, "static_dielectric_constant": 30.0, "mean_born_charges_e": {"As": 0.72, "Te": -0.48}}, "run_times": ["r²SCAN+rVV10 relaxation, perturbation theory with a field and Allen–Feldman sums in our DFT code (100 atoms): 2,945 s on 16 vCPUs (AMD EPYC)."]}